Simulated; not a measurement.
{"formula": "RbLiU2S5", "space_group": "I4/mcm", "property": "lattice thermal conductivity", "of": {"temperature_K": 300}, "method": {"name": "the phonons' Boltzmann equation with three-phonon, four-phonon and isotope scattering but none by spins, and wave-like tunnelling between branches, on forces from r²SCAN", "program": "The DFT code, phono3py 4.13 and FourPhonon 1.3, with our own scripts for the force constants", "known_error": "In our test of r²SCAN near 300 K on 44 crystals that are bonded in three dimensions, it lay typically 13% above single crystals' measured values and 50% above polycrystals', and one in ten was off by a factor of 2. None of those was a metal or a magnet, or held hydrogen."}, "notes": ["The crystal is taken as perfectly ordered, and any mixing of its elements on one kind of site, as in a solid solution, would usually lower the conductivity, and greatly if their masses differ widely.", "The conductivity is a mean over directions, for the perfect lattice as it is at 0 K, whether or not that survives to this temperature.", "The force constants were fitted to the forces in 34 randomly displaced supercells, with Born charges found by perturbation theory with PBEsol+U, on the crystal as relaxed in that, with a U of 4 eV on uranium.", "The strongest bonds set the cubic forces' share, which says little of a loosely held atom.", "The carriers' medians are weighted by the heat that each mode carries, and that of the free path needn't be the product of the other two. These medians follow whichever modes still carry the heat, so more scattering can raise them.", "Branches are counted from the lowest at each wavevector.", "The phonons' mesh has 490 wavevectors, and a listed mode's share of the heat is that of all its equivalent wavevectors together. The modes nearest Γ also stand for the longer waves that the mesh misses, so their shares, and those of the lowest frequencies, depend on the mesh.", "Tunnelling between branches is in the conductivity, and is left out of the shares of the heat and of the medians.", "An element's sites are numbered in the order in which the structure lists them.", "The heat capacity and the diffusivity too are the vibrations' alone.", "Wavevectors q are in the reciprocal axes of the conventional cell.", "The vibrations are calculated without spin–orbit coupling, which can shift them with such heavy atoms.", "The remaining notes are on the crystal's structure and ground state.", "A partly filled 5f shell has several states in r²SCAN, and a calculation can end in one that is up to 0.1 eV per atom above the lowest, with another gap and another ranking of the magnetic orders.", "The ground state's moments on uranium are the spins alone, without the orbital moments that spin–orbit coupling brings. The real moments on uranium, and their order, may be quite different, or they may vanish.", "r²SCAN puts the filled 5f levels of uranium too high and the empty ones too low, so the real gap may be much wider than r²SCAN's.", "With spin–orbit coupling a gap in r²SCAN is usually too narrow, so it needn't be nearer the real one than the gap without.", "r²SCAN can choose the wrong magnetic order, or give one to a crystal that really has none."], "caution": "Some of these results are doubtful; see the notes after them.", "structure": {"cell": {"a": 7.691, "c": 14.122}, "sites": [["Rb", "4a", 0, 0, 0.25], ["Li", "4b", 0, 0.5, 0.25], ["U", "8h", 0.1644, 0.6644, 0], ["S", "4c", 0, 0, 0], ["S", "16l", 0.1429, 0.6429, 0.3794]], "relaxed_in": "r²SCAN", "starting_structure": "a calculated one from the Alexandria database"}, "values": {"conductivity_W_per_m_K": 1.9, "conductivity_by_axis_W_per_m_K": {"a": 2.2, "b": 2.2, "c": 1.3}, "isotopically_pure_conductivity_W_per_m_K": 1.9, "conductivity_in_100_nm_grains_W_per_m_K": 1.4, "conductivity_by_axis_within_one_100_nm_grain_W_per_m_K": {"a": 1.6, "b": 1.6, "c": 0.87}, "frequency_below_which_heat_is_carried_in_100_nm_grains_cm-1": {"50%": 43, "90%": 187}, "percent_of_heat_by_the_lowest_three_branches_in_100_nm_grains": 58, "lattice_thermal_diffusivity_mm2_per_s": 1.1, "isochoric_heat_capacity_MJ_per_m3_K": 1.65, "heat_carriers": {"median_free_path_nm": 27, "median_speed_km_per_s": 2.0, "median_lifetime_ps": 14, "percent_of_heat_capacity_that_carries_half_the_heat": 0.74}, "frequency_below_which_heat_is_carried_cm-1": {"50%": 37, "90%": 136}, "percent_of_heat_by_frequency_cm-1": {"0 to 25": 24, "25 to 50": 44, "50 to 75": 11, "75 to 100": 5, "100 to 125": 4, "125 to 150": 3, "150 to 175": 1, "175 to 200": 2, "200 to 225": 1, "225 to 250": 1, "over 250": 5}, "percent_of_heat_by_branch": {"1": 20, "2": 24, "3": 25, "4": 4, "5": 4, "6": 1, "7 to 54": 22}, "modes_that_carry_the_most_heat": [{"branch": 3, "at": "q = (1/7, 0, 1/5)", "equivalent_wavevectors": 8, "frequency_cm-1": 29, "speed_km_per_s": 3.6, "lifetime_ps": 26, "percent_of_heat": 5.0}, {"branch": 3, "at": "q = (1/7, 0, 0)", "equivalent_wavevectors": 4, "frequency_cm-1": 26, "speed_km_per_s": 4.0, "lifetime_ps": 29, "percent_of_heat": 4.4}, {"branch": 3, "at": "q = (1/7, 1/7, 1/5)", "equivalent_wavevectors": 8, "frequency_cm-1": 41, "speed_km_per_s": 4.0, "lifetime_ps": 19, "percent_of_heat": 4.2}, {"branch": 1, "at": "q = (1/7, 0, 1/5)", "equivalent_wavevectors": 8, "frequency_cm-1": 18, "speed_km_per_s": 2.3, "lifetime_ps": 48, "percent_of_heat": 3.9}, {"branch": 3, "at": "q = (0, 0, 1/5)", "equivalent_wavevectors": 2, "frequency_cm-1": 17, "speed_km_per_s": 3.5, "lifetime_ps": 95, "percent_of_heat": 3.9}, {"branch": 2, "at": "q = (1/7, 0, 0)", "equivalent_wavevectors": 4, "frequency_cm-1": 17, "speed_km_per_s": 2.6, "lifetime_ps": 51, "percent_of_heat": 3.3}, {"branch": 2, "at": "q = (1/7, 0, 1/5)", "equivalent_wavevectors": 8, "frequency_cm-1": 19, "speed_km_per_s": 2.5, "lifetime_ps": 36, "percent_of_heat": 3.3}, {"branch": 3, "at": "q = (1/7, 1/7, 0)", "equivalent_wavevectors": 4, "frequency_cm-1": 40, "speed_km_per_s": 4.2, "lifetime_ps": 19, "percent_of_heat": 2.7}], "heat_capacity_weighted_anharmonic_linewidth_percent_of_frequency": 3.4, "cubic_forces_at_classical_thermal_displacements_percent_of_harmonic": 17, "four_phonon_percent_of_heat_carrying_phonons_scattering": 9, "tunnelling_percent_of_conductivity": 9}, "ground_state": {"method": "r²SCAN", "program": "dft", "energy_above_hull_meV_per_atom": 8, "magnetic_order": "antiferromagnetic"}, "notes_on_the_results": {"notes": ["The forces are those of the antiferromagnetic state that was calculated, at 0 K. Its spins then have less symmetry than the crystal, so the fit averages the force constants over their domains, and misses the harmonic forces by 0.4%. Heat that the spins carry is left out, and so is their scattering of phonons. That scattering would lower the lattice's part, above all where the spins are disordered. In our test at 300 K, MnF₂, MnO and MnTe, and NiO and Fe₂O₃ with a U, came out at 0.7 to 1.4 times their measured conductivities, but Cr₂O₃ at 3.4 times.", "The conductivity would be 9% higher without four-phonon scattering, and unchanged in the relaxation-time approximation.", "Our own correction for the longest sound waves, which phono3py's mesh samples poorly, gives 12% of the conductivity.", "The grains' walls are taken to scatter every phonon. The conductivity in grains includes 0.17 W/(m K) of tunnelling, which was calculated again with the walls' scattering added to the modes' widths. The values by axis within one grain include tunnelling.", "Tunnelling isn't calculated again for the mean values without four-phonon scattering and with one isotope of each element, but is held at 0.17 W/(m K).", "By the fitted force constants, the lowest optical mode at Γ is 49 cm⁻¹, moving the atoms mostly perpendicular to c, with 99% of its kinetic energy on U; and the lowest mode of the waves that double the cell, at the zone-boundary point q = (0, 0, 1), is 30 cm⁻¹, moving the atoms mostly perpendicular to c, with 81% of its kinetic energy on U and 17% on S (14% on S2). Under 40 cm⁻¹ the fit can be off by tens of cm⁻¹, and can hide a weak instability. A mode can be low because its atoms are heavy, so these shares needn't show which atom is held most loosely.", "The fitted force constants give no imaginary phonon.", "Its stability wasn't tested further by a spectrum from frozen waves.", "The remaining notes are on the crystal's structure and ground state.", "The ground state's band edges weren't searched for again with spin–orbit coupling, so its gap with that may be too wide."]}, "run_times": {"this_property": ["Drawing of randomly displaced supercells: 2 s on 4 vCPUs (Intel Xeon).", "r²SCAN single point, 38 runs (spin-polarised): from 76 s (108 atoms, 4 k-points) to 31 min (180 atoms, 2×2×2 k-mesh) on 16 vCPUs, summing to 3.4 h.", "PBEsol+U single point, 4 runs (36 atoms, spin-polarised): from 35 s (18 k-points) to 1.9 min (64 k-points) on 16 vCPUs (Intel Xeon), summing to 5.3 min.", "PBEsol+U search for the lowest filling of the orbitals (36 atoms, 3 k-points, spin-polarised, light settings): 12 min on 4 vCPUs (Intel Xeon).", "PBEsol+U relaxation (36 atoms, 24 k-points, spin-polarised, 7 steps): 3.4 min on 16 vCPUs (Intel Xeon).", "PBEsol+U single point with band energies, 2 runs (36 atoms, 63 k-points, spin-polarised): 97 s (bands at 5 k-points) and 2.0 min (bands at 73 k-points) on 16 vCPUs.", "PBEsol+U DFPT permittivity and Born charges with their ground state (36 atoms, 30 k-points, 256-point k-mesh for the field's response in a reduced basis, spin-polarised): 28 min on 32 vCPUs (Intel Xeon).", "phono3py and FourPhonon, phonon Boltzmann transport with three-phonon scattering and randomly sampled four-phonon processes, after a fit of force constants to given forces (18 atoms, 490 three-phonon q-points): 4.0 min on 16 vCPUs (AMD EPYC).", "Together these used 75 vCPU-hours."]}}